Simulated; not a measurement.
{"formula": "Ba3Zr2O7", "space_group": "I4/mmm", "property": "point defect", "of": {"defect": "interstitial H"}, "method": {"name": "HSE06 supercell at one k-point, with the atoms held where r²SCAN left them after a search in PBEsol, and corrected for its size", "program": "VASP 6.6.1, with our DFT code for the band gap and the permittivities, and pydefect 0.10.1 for the correction", "known_error": "Hydrogen's levels were 0.09 eV from measured ones on average in eight semiconductors, though in wide gaps it came out deep where a shallow state is also seen."}, "notes": ["Charges from +1 to −1 were calculated, in a supercell of 108 atoms whose images lie 12.6 Å apart. There, at one mean-value k-point, away from Γ, VASP relaxed eleven defect structures with PBEsol, and then, with r²SCAN, the best at each charge that the defect held. A relaxation stops, often at its first step in the second functional, once it is predicted to gain under 4 meV more in the first or 8 meV in the second, and that gain is counted. One that runs out of steps may have up to 50 meV left. The size correction (after Kumagai and Oba) uses a static permittivity of 24 to 45 by axis.", "Only its likeliest places were calculated, so a lower one may have been missed. Only the nearest neighbours are listed, so longer bonds may be left out.", "The remaining notes are on the crystal's structure and ground state.", "The gap in r²SCAN is typically 20 to 30% too narrow, by our tests."], "caution": "Some of these results are doubtful; see the notes after them.", "values": {"host_band_gap_eV": 4.68, "stable_charges": [1, -1], "transition_levels": [{"charges": "+1/-1", "above_valence_band_eV": 3.36, "below_conduction_band_eV": 1.32}]}, "structure": {"cell": {"a": 4.204, "c": 21.853}, "sites": [["Ba", "2a", 0, 0, 0], ["Ba", "4e", 0, 0, 0.186], ["Zr", "4e", 0, 0, 0.4027], ["O", "2b", 0, 0, 0.5], ["O", "4e", 0, 0, 0.307], ["O", "8g", 0, 0.5, 0.0962]], "relaxed_in": "r²SCAN", "starting_structure": "a calculated one from the Materials Project"}, "ground_state": {"method": "r²SCAN", "program": "our DFT code", "energy_above_hull_meV_per_atom": 0, "magnetic_order": "none"}, "notes_on_the_results": {"notes": ["VASP then ran HSE06 on four of the defect's structures and on the perfect cell, with the atoms held. Those are the states that were stable in r²SCAN or might become so, and the hybrid hasn't tested any other charge. The valence-band top is the perfect cell's highest level, moved by r²SCAN's step from its k-point to the true top, and the gap of 4.7 eV is HSE06's by our DFT code.", "As the Fermi level rises through the gap, the defect's charge goes from +1 to −1. (+1/−1) lies 3.36 eV above the valence-band top and 1.32 eV below the conduction-band bottom. It takes more than one electron at once (negative U), and there the charge 0 lies 1.31 eV higher by a hydrogen-like estimate.", "Counting from the valence-band top, the study from r²SCAN's energies, in the same gap, has (+1/−1) at 3.29 eV.", "At a charge of +1, it has 1 O at 0.96 Å. At a charge of −1, it has 4 Ba at 2.48 Å and 4 O at 2.74 Å.", "HSE06 often makes so wide a gap too narrow, by a few tenths of an eV or, in the widest, by over 2 eV, so levels may lie further from one edge or both than is given, and one just inside the true gap may be missed."]}, "run_times": {"this_property": ["Our DFT code, r²SCAN single point (12 atoms, 64 k-points): 7 s on 4 vCPUs (Intel Xeon 6975P-C).", "Our DFT code, HSE06 single point with band energies (12 atoms, 25 k-points, bands at 5 k-points): 49 s on 16 vCPUs (AMD EPYC).", "Our DFT code, r²SCAN single point with band energies (12 atoms, 147 k-points, bands at 4 k-points): 11 s on 4 vCPUs (AMD EPYC).", "Our DFT code, r²SCAN DFPT Γ-point phonons, permittivity and Born charges with their ground state (12 atoms, 64 k-points, further k-points of its own for the field's response): 58 s on 4 vCPUs (AMD EPYC).", "pydefect, finite-size charge corrections, 18 runs: 2 to 4 s each on 4 vCPUs, summing to 48 s.", "Its runs, timed or not, include those on the perfect crystal, and the semilocal search for the defect's structures."]}}